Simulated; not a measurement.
{"formula": "LaScCu2Ge2", "space_group": "P-3m1", "property": "electric field gradients and quadrupole couplings", "method": {"name": "r²SCAN", "program": "dft", "known_error": "In our tests on 74 crystals, 83 quadrupole couplings of various elements lay typically 10% from the measured ones, and within 25% four times in five, though small ones can be far off."}, "notes": ["The gradients are for atoms at rest. Vzz is the tensor's principal value of largest size. A coupling is the size of eQVzz/h, for the isotope's tabulated quadrupole moment Q (Stone, IAEA, INDC(NDS)-0833, 2021)."], "caution": "Some of these results are doubtful; see the notes after them.", "structure": {"cell": {"a": 4.224, "c": 7.363}, "sites": [["La", "1a", 0, 0, 0], ["Sc", "1b", 0, 0, 0.5], ["Cu", "2d", "1/3", "2/3", 0.318], ["Ge", "2d", "1/3", "2/3", 0.721]], "relaxed_in": "r²SCAN", "starting_structure": "a calculated one from the Alexandria database"}, "values": {"sites": {"La": {"Vzz_1e21_V_per_m2": -3.83, "asymmetry": 0.0, "isotope": "139La", "quadrupole_coupling_size_MHz": 19.1, "highest_NQR_line_MHz": 4.09}, "Sc": {"Vzz_1e21_V_per_m2": 0.17, "asymmetry": 0.0, "isotope": "45Sc", "quadrupole_coupling_size_MHz": 0.91, "highest_NQR_line_MHz": 0.195}, "Cu": {"Vzz_1e21_V_per_m2": 3.93, "asymmetry": 0.0, "Vzz_axis": "along c", "isotope": "63Cu", "quadrupole_coupling_size_MHz": 20.9, "highest_NQR_line_MHz": 10.4}, "Ge": {"Vzz_1e21_V_per_m2": 1.9, "asymmetry": 0.0, "isotope": "73Ge", "quadrupole_coupling_size_MHz": 8.99, "highest_NQR_line_MHz": 1.5}}}, "ground_state": {"method": "r²SCAN", "program": "dft", "energy_above_hull_meV_per_atom": 0, "magnetic_order": "none"}, "notes_on_the_results": {"notes": ["By Löwdin's projections, Cu's d orbitals hold 9.70 electrons, and dxy + dx²−y² − (dxz + dyz)/2 − dz² is −0.06, with z along the axis of Vzz. These counts move charge from anions to cations, so they compare only between sites with like neighbours, and to about 0.03 electron. A positive imbalance makes Vzz more positive, but uneven p orbitals, which aren't counted, often outweigh it.", "At La, Sc and Ge, a coarser mesh of k-points may change the gradient by up to a quarter, or by 0.04 × 10²¹ V/m² where it is small."]}, "run_times": {"this_property": ["r²SCAN single point with electric field gradients (6 atoms, 3,993 k-points): 15 s on 16 vCPUs (AMD EPYC).", "r²SCAN single point with electric field gradients (6 atoms, 1,944 k-points): 26 s on 4 vCPUs (AMD EPYC).", "r²SCAN single point (6 atoms, 972 k-points): 22 s on 4 vCPUs (AMD EPYC).", "Together these used 7.2 vCPU-minutes."]}}